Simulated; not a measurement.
{"step": "Ru(Me-amd)* → Ru(CH3NC(CH3)NCH2)* + H*", "abbreviations": {"Me-amd": "N,N'-dimethylacetamidinate, C4H9N2"}, "face": "RuAl(100)", "about": "Part of a network of reactions for the thermal atomic layer deposition of RuAl on itself. The slab was cut from the crystal at rev-vdW-DF2's lattice (a = 2.993 Å), and is 8.8 Å thick, with its lowest 57% of atoms held and Al outermost. In rev-vdW-DF2 it had the lowest surface energy of 8 endings of 5 low-index faces that aren't polar, each in its smallest cell, at chemical potentials midway between those of the film's equilibria with its two neighbouring solids. In rev-vdW-DF2's tests of this slab with Cl, CO and an adatom, a finer k-mesh than the energies' moved an energy of adsorption by up to 0.02 eV (0.9%), a wider cell (where the site was the same) by 0.02 eV (0.9%), and more held layers by 0.02 eV (1.2%), where the percentages are of those energies' mean size.", "method": "Plane-wave PAW DFT in our DFT code. rev-vdW-DF2 made the structures and vibrations, from starts that learned potentials proposed, and r²SCAN+rVV10, optB88-vdW and RPBE are single points on those structures. optB88-vdW is close kin to rev-vdW-DF2, so their agreement shows little, and RPBE has no dispersion, so it binds large fragments too weakly. A star marks what is adsorbed. Each fragment is alone in its cell on a clean face, where a film that grows is crowded and rough. Energies are electronic, with no zero-point energy unless they say so. The slab is Al48Ru36, with its lowest 48 atoms held, in a cell of 1.07 nm² by 27.5 Å, with a dipole correction. Its k-mesh is 2×2 shifted for structures and 3×3 for energies, which are extrapolated from a Gaussian smearing of 0.2 eV. Each energy had a search for lower electronic states. rev-vdW-DF2's also tested for a magnet, and the other methods have spin only where it found one. Wavenumbers are with the slab held still, so by the reduced mass the stretch of a bond to one of its atoms is too low, by up to about half where that atom is much the lighter. Reactants and products are each at their lowest found, and apart, from runs that aren't among those timed here. Atoms count as bonded within 1.22 times the sum of their covalent radii plus 0.1 Å, and hollows of different stacking aren't told apart.", "search": "The learned potential PET-MAD began 18 scans and 40 guesses with the bonds half made, and refined the lowest, which it also tried at 24 other places. Another learned potential climbed from 32 copies of the lowest tops. DFT tried 3 of the lowest paths, and a lower one may exist. Moves between sites and conformers are taken to be faster than the step. One calculator jumped between all these structures, which is the likely cause of any warning on its trajectory's energy.", "known_errors": ["Against 15 barriers of small molecules on Ru, Rh, Ir and NiAl, derived from measurements (three are those of functionals that match molecular beams, one of them RPBE), the mean absolute error was 0.41 eV (46% of the mean size) in rev-vdW-DF2, 0.50 (55%) in r²SCAN+rVV10, 0.35 (39%) in optB88-vdW and 0.16 (18%) in RPBE. On average rev-vdW-DF2 put the 7 from the gas 0.56 eV (77%) too low, the 5 splittings on the surface 0.29 eV (31%) too low and the 3 recombinations 0.28 eV (22%) too high. In rev-vdW-DF2, 29 differences between them of over 0.2 eV (0.87 on average) were 58% off, and 86% had the right sign. So rev-vdW-DF2 missed our pass mark (0.2 eV and 25%, with differences under 50% off and 85% right in sign). RPBE met it. Trends between faces are barely tested. No measured case had a halogen, a precursor or a large ligand, or was on Mo or a silicide.", "In all 26 whole reactions that were checked against tabulated enthalpies (of metal halides, carbonyls and RuO₄), all four methods put the way from the gaseous precursor to the film too far uphill, by a mean 1.6 to 1.9 eV a molecule (47% to 57% of the mean size). Their spread doesn't show this error, and how it's shared among the steps is unknown.", "A random 162 steps were searched again on PET-MAD alone, about three times as hard and from another seed. In rev-vdW-DF2 its top was over 0.1 eV lower (about 14% of a typical barrier) in 24, and that much higher in 11. Only 10 of the lower ones were converged saddles that lead to the products, and those were at most 0.5 eV lower.", "As a test of the program alone, VASP made r²SCAN+rVV10 single points on the same structures for 1099 steps of smaller fragments without spin. Its barriers differed from our DFT code's by a mean 0.004 eV (0.6% of their mean size), and by at most 0.03."], "outcome": "The top is a saddle that was converged on DFT's forces, with a negative curvature along its mode. DFT relaxations from its two sides gave the structures before and after it. Those could stop at 0.05 eV/Å, so either may be a shelf and no true minimum.", "top_above_the_reactants_eV": {"rev-vdW-DF2": 0.94, "r²SCAN+rVV10": 0.99, "optB88-vdW": 1.03, "RPBE": 0.68, "range": "0.35 eV, 38% of their mean size (0.09 eV without RPBE)"}, "reaction_energy_eV": {"rev-vdW-DF2": -0.47, "r²SCAN+rVV10": -0.26, "optB88-vdW": -0.56, "RPBE": -0.63, "range": "0.37 eV, 77% of their mean size (0.30 eV without RPBE)", "signs": "agree"}, "rates": {"about": "By transition-state theory, at kT/h over the highest in free energy of the top and the two sides, with no tunnelling, diffusion or count of equivalent paths. Where two fragments meet, a constant is per site, and is to be multiplied by both coverages. The adsorbate's atoms vibrate harmonically on a rigid slab, with imaginary modes and those under 50 cm⁻¹ raised to that, which understates the entropy of what is loosely bound.", "°C": [200, 300, 400], "forward": {"rev-vdW-DF2_zero_point_change_to_the_top_eV": -0.16, "rev-vdW-DF2_prefactor_over_the_top_at_300_°C_per_s": "1.4e+13", "log10_rate_constant_per_s": {"rev-vdW-DF2": [4.8, 6.3, 7.4], "r²SCAN+rVV10": [4.2, 5.9, 7.0], "optB88-vdW": [3.8, 5.5, 6.6], "RPBE": [7.5, 8.5, 9.3], "range": [3.7, 3.0, 2.7], "range_without_RPBE": [1.0, 0.8, 0.8]}}, "backward": {"rev-vdW-DF2_zero_point_change_to_the_top_eV": -0.03, "rev-vdW-DF2_prefactor_over_the_top_at_300_°C_per_s": "4.8e+13", "log10_rate_constant_per_s": {"rev-vdW-DF2": [-1.0, 1.6, 3.4], "r²SCAN+rVV10": [0.7, 3.0, 4.6], "optB88-vdW": [-3.0, 0.0, 2.1], "RPBE": [0.0, 2.4, 4.1], "range": [3.7, 3.0, 2.5], "range_without_RPBE": [3.7, 3.0, 2.5]}}}, "in_rev-vdW-DF2": {"apart": {"Ru(Me-amd)*": "Ru to 4 Al and 1 Ru; N to 1 Al (×2)", "Ru(CH3NC(CH3)NCH2)*": "Ru to 4 Al and 1 Ru; N to 1 Al (×2)", "H*": "H to 1 Al"}, "along_the_path": {"before": {"eV_against_the_top_on_the_structures_mesh": -0.74, "parting_C2–H4_Å": 1.1, "bonded": "Ru to 4 Al and 1 Ru; N to 1 Al"}, "top": {"eV_against_the_top_on_the_structures_mesh": 0.0, "parting_C2–H4_Å": 1.53, "bonded": "Ru to 4 Al and 1 Ru"}, "after": {"eV_against_the_top_on_the_structures_mesh": -1.11, "parting_C2–H4_Å": 3.41, "bonded": "Ru to 4 Al and 1 Ru; H to 1 Al; N to 1 Al"}}, "at_the_top": {"bonds_to_the_slab_Å": {"Ru1–Al(s)": [2.49, 2.5, 2.55, 2.56], "Ru1–Ru(s)": [2.97]}, "own_bonds_Å": {"Ru1–C2": 2.23, "Ru1–H4": 1.72, "Ru1–N6": 2.19, "C2–N6": 1.41, "Ru1–C7": 2.29, "N6–C7": 1.39, "C7–C8": 1.5, "Ru1–N12": 2.28, "C7–N12": 1.34, "N12–C13": 1.45}, "bader_charge_e": -1.93, "bader_charges_e": {"Ru1": -1.32, "C2": 0.29, "N6": -0.99, "C7": 0.82, "C8": 0.02, "N12": -1.05, "C13": 0.35}, "work_function_eV": {"clean": 3.36, "with_it": 3.72}, "d_band_centre_of_the_bonded_atoms_when_clean_eV": -1.24, "largest_move_of_a_slab_atom_Å": 0.15, "wavenumbers_cm-1": "839i 38 48 58 111 128 140 155 164 189 208 263 324 337 380 395 419 511 580 627 772 929 944 1003 1064 1068 1102 1119 1141 1188 1295 1341 1368 1397 1406 1417 1425 1440 1449 1668 2806 2921 2933 2950 2982 2997 3039 3058", "structure_Å": "Ru1 0.00 0.00 1.60; C2 0.83 -0.91 3.45; H3 0.05 -1.21 4.17; H4 0.12 -1.58 2.27; H5 1.72 -1.55 3.43; N6 1.15 0.45 3.40; C7 0.04 1.29 3.49; C8 0.32 2.74 3.74; H9 1.35 2.97 3.46; H10 0.21 2.96 4.82; H11 -0.37 3.40 3.20; N12 -1.16 0.72 3.42; C13 -2.33 1.57 3.45; H14 -2.45 2.05 4.44; H15 -2.31 2.37 2.68; H16 -3.23 0.96 3.26; Ru(s) -0.07 0.01 -1.37; Al(s) 1.96 0.42 0.13; Al(s) -2.07 -0.38 0.13; Al(s) 0.32 -1.99 0.12; Al(s) -0.48 2.02 0.12"}}, "run_times": ["a search for a fragment's poses with the learned potential PET-MAD (100 atoms): 567 s on 16 vCPUs (AMD EPYC).", "a search for a step's saddles with the learned potential PET-MAD (100 atoms): 972 s on 16 vCPUs (AMD EPYC).", "rev-vdW-DF2 search for a saddle and its ends in our DFT code, with the learned potential PET-MAD choosing the steps, 2 runs (100 atoms): 745 to 1,173 s each on 16 vCPUs (AMD EPYC, Intel Xeon).", "rev-vdW-DF2 relaxation of a slab in our DFT code (84 atoms): 28 s on 16 vCPUs (AMD EPYC).", "rev-vdW-DF2 single point on a slab in our DFT code, with a search for lower electronic states, 3 runs (84 to 100 atoms): 16 to 457 s each on 16 vCPUs (AMD EPYC, Intel Xeon).", "r²SCAN+rVV10 single point on a slab in our DFT code, with a search for lower electronic states, 2 runs (84 to 100 atoms): 105 to 166 s each on 16 vCPUs (AMD EPYC).", "optB88-vdW single point on a slab in our DFT code, with a search for lower electronic states, 2 runs (84 to 100 atoms): 30 to 53 s each on 16 vCPUs (AMD EPYC).", "RPBE single point on a slab in our DFT code, with a search for lower electronic states, 2 runs (84 to 100 atoms): 25 to 34 s each on 16 vCPUs (AMD EPYC).", "searches for saddles and their ends with a learned potential, and not DFT (100 atoms): 9 s on one shared H100.", "rev-vdW-DF2 force constants of an adsorbate by finite differences in our DFT code, 3 runs (100 atoms): 478 to 630 s each on 16 vCPUs (AMD EPYC, Intel Xeon)."]}